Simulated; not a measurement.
{"formula": "MnNi4Ge", "space_group": "C2/m", "property": "relaxed structure and formation energy", "method": {"name": "r²SCAN", "program": "dft", "known_error": "On magnetic metals in our tests, it missed measured formation enthalpies by 0.08 eV per atom and volumes by 2% on average. Its competing phases and elements may have used any of our builds. Put on one zero, their energies agreed within 0.13 meV per atom in nine of ten, but about one magnetic run in fifty ended in another state."}, "notes": ["A learned potential took the relaxation's first steps, and DFT finished it. No distortion of lower symmetry was looked for, except any that an order of spins or orbitals brings, so the crystal may be unstable against one.", "The hull is built from a list of measured and predicted phases of these elements, in the same method. Most of those were relaxed by a learned potential and then loosely by DFT, which in a few left the potential's cell as it was.", "In our tests the cohesive energies of 22 transition metals missed by 0.4 eV per atom on average, and a compound carries its elements' errors in proportion.", "The states at the Fermi level are averaged over about 0.1 eV.", "A label such as Ni1 counts that element's sites, in the structure's order.", "The formation energy is relative to antiferromagnetic δ-Mn (lower in r²SCAN than its usual form), ferromagnetic fcc Ni and diamond Ge.", "Our list of phases has no other structure of this formula, so none was compared.", "r²SCAN can give a metal moments that are too large, or that the real one lacks, and can choose the wrong order."], "values": {"formation_energy_eV_per_atom": -0.199, "energy_above_hull_meV_per_atom": 62, "cohesive_energy_eV_per_atom": 4.49, "band_gap_eV": 0.0, "states_at_fermi_level_per_eV_per_atom": 0.47, "unenhanced_sommerfeld_coefficient_mJ_per_K2_per_mol_of_atoms": 1.12, "density_g_per_cm3": 8.83, "volume_Å3_per_atom": 11.36, "magnetic_order": "antiferromagnetic", "kind_of_order_is_decided_in_this_method": true, "net_moment_μB_per_formula_unit": 0.0, "dimensions_of_bonding": 3, "is_polar": false, "nearest_neighbours_Å": {"Ni–Ge": 2.49, "Mn–Ni": 2.5}, "neighbours": {"Mn": "10 Ni (4 at 2.50, 4 at 2.52 and 2 at 2.53 Å) and 2 Ge at 2.58 Å [cuboctahedron]", "Ni1": "3 Mn (2 at 2.50 and 1 at 2.53 Å), 7 Ni at 2.51 to 2.59 Å and 2 Ge at 2.52 Å [cuboctahedron]", "Ni2": "3 Ge (2 at 2.49 and 1 at 2.54 Å), 7 Ni at 2.51 to 2.59 Å and 2 Mn at 2.52 Å [cuboctahedron]", "Ge": "10 Ni (4 at 2.49, 4 at 2.52 and 2 at 2.54 Å) and 2 Mn at 2.58 Å [cuboctahedron]"}, "shortest_distances_of_other_pairs_Å": {"Mn–Mn": 3.48, "Ge–Ge": 3.48}, "lowest_mixture_of_other_formulas": [{"formula": "Mn2Ni5Ge", "space_group": "Pbam", "share_of_atoms": 0.667, "formation_energy_eV_per_atom": -0.269, "structure_is_from": "Alexandria"}, {"formula": "Ni3Ge", "space_group": "Pm-3m", "share_of_atoms": 0.333, "formation_energy_eV_per_atom": -0.244, "structure_is_from": "the Materials Project"}], "energy_above_that_mixture_meV_per_atom": 62}, "structure": {"cell": {"a": 7.982, "b": 3.475, "c": 5.169, "beta": 108.12}, "sites": [["Mn", "2a", 0, 0, 0], ["Ni", "4i", 0.3336, 0, 0.1661], ["Ni", "4i", 0.3342, 0, 0.6655], ["Ge", "2c", 0, 0, 0.5]], "relaxed_in": "r²SCAN", "before_relaxation": {"source": "a calculated one from the Alexandria database", "space_group": "C2/m", "cell": {"a": 8, "b": 3.535, "c": 5.155, "beta": 107.37}, "sites": [["Mn", "2a", 0, 0, 0], ["Ni", "4i", 0.3329, 0, 0.1627], ["Ni", "4i", 0.3348, 0, 0.6666], ["Ge", "2c", 0, 0, 0.5]]}}, "run_times": {"relaxation_and_ground_state": ["The learned potential PET-OMat, first guess at the structure, which DFT may not use (6 atoms): 8 s on 4 vCPUs (AMD EPYC).", "r²SCAN single point, 6 runs (6 atoms, spin-polarised): from 10 s (162 k-points) to 17 s (540 k-points, light settings) on 4 vCPUs (AMD EPYC), summing to 89 s.", "r²SCAN single point, 9 runs (spin-polarised): from 6 s (12 atoms, 240 k-points, light settings) to 73 s (24 atoms, 200 k-points, light settings) on 16 vCPUs (AMD EPYC), summing to 2.9 min.", "r²SCAN relaxation, 2 runs (spin-polarised, 5 steps): 22 s (6 atoms, 576 k-points) and 22 s (12 atoms, 288 k-points) on 16 vCPUs (AMD EPYC).", "r²SCAN single point with band energies (12 atoms, 640 k-points, bands at 416 k-points, spin-polarised): 58 s on 16 vCPUs (AMD EPYC).", "Together these used 80 vCPU-minutes."]}}